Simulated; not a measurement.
{"material": "Ir(111) on C(111) (diamond structure)", "family": "metal films on covalent crystals", "design": {"metal": "Ir(111)", "substrate": "diamond(111)"}, "interface": "Ir(111) on C(111) (diamond structure)", "metal_structure": "fcc", "model": "A clean film on a clean face, at 0 K. It is strained to a common cell with at least six of its atoms to a layer, and never to a smaller one or a multiple of that, even where the two lattices match, so it usually meets the face at many different sites. The work of adhesion is the work to part them, or twice the metal's surface energy if that is less. The contact angle follows from it by the Young–Dupré equation.", "method": "r²SCAN+rVV10 with PAW at 450 eV, in the DFT code. The learned potential PET-MAD searched for the face's reconstruction and the film's placing, and DFT relaxed the lowest that it found, with the ceramic's lower half held and the film's outer layers rigid. There is no dipole correction. The ceramic's surface energy is for a slab 32 Å thick, with four times the layers of the one under the film and all its atoms free, by r²SCAN+rVV10, with its own PAW datasets and a smooth cutoff centred on 450 eV, with a dipole correction and 0.05 eV of smearing. A slab half as thick gives the same within 1%. Each material's crystal, the ceramic's surface energy, the metal's and an insulator's band edges were calculated once beforehand, and aren't among this design's timed runs. The crystals and edges are from the DFT code, and a surface energy whose method isn't given above is from the DFT code.", "check_against_measurements": {"summary": "This method failed its check. The work of adhesion was compared with published wetting, mostly read at second hand. Nearly all is of liquid drops, whose works were divided by 0.78, the median ratio of the liquids' measured tensions to the calculated surface energies. On 27 pairs, changes were 0.65 J/m² off, where 0.45 was allowed and predicting none gives 0.61, and the values were 0.7 J/m² too high on average, perhaps because the measured faces were oxidised. Changes of metal on one crystal were 0.44 off, against 0.70, and changes of crystal 0.92, against 0.36. The angle was not scored, and the height and the barrier are unchecked. Only six of the listed crystals were compared, and no film of Sb, Bi or a compound.", "properties": {}}, "known_limit": "The work to part is the strained film's, while the metal's surface energy is the unstrained one. The contact angle, the cap on the work of adhesion and any interface energy therefore mix the two, and may be biased where the strain changes the film's area by over 5%, as it does in this cell. The size of that bias wasn't calculated.", "caution": "Some of these results are doubtful; see the notes after them.", "work_of_adhesion_J_per_m2": 2.47, "work_to_part_J_per_m2": 2.47, "work_to_part_before_sides_relax_J_per_m2": 3.74, "work_to_part_by_PET_MAD_J_per_m2": 1.7, "given_back_as_sides_relax_J_per_m2": {"film": 0.32, "ceramic": 0.96}, "contact_angle_degrees": 99, "metal_surface_energy_J_per_m2": 2.91, "ceramic_surface_energy_mean_of_both_faces_J_per_m2": 4.15, "first_layer_above_highest_ceramic_atom_angstrom": 1.95, "first_layer_to_nearest_ceramic_atom": {"Ir–C": {"least_angstrom": 2.07, "mean_angstrom": 2.26, "film_atoms": 13, "film_atoms_near_the_least": 11, "near_means_within_angstrom": 0.35}}, "in_the_top_angstrom_of_a_cell_of_the_bare_face": "4 C", "area_angstrom2": 87.7, "film_principal_strains": [0.0295, 0.0295], "angle_as_laid_between_film_shortest_in_plane_bond_and_face_shortest_repeat_degrees": 13.9, "k_mesh": [3, 3, 1], "electron_barrier_with_HSE06_edges_eV": 4.03, "ceramic_HSE06_gap_on_its_mesh_eV": 5.34, "barrier_range_over_the_middle_atoms_eV": 0.35, "barrier_definition": "The bulk's HSE06 conduction edge, lined up on the electrostatic potential at the slab's middle atoms, less the slab's r²SCAN+rVV10 Fermi level. The range is the span of those atoms' line-ups. That span is between single sites of a thin, relaxed slab, and isn't the mean's error. In 173 test designs the innermost atoms alone moved the mean by at most about 0.25 eV.", "bulk_HSE06_and_r2SCAN_edges_seconds_on_16_CPUs": 7, "structure_relaxed_by_PET_MAD": {"cell_angstrom": [[5.032, 8.715, 0.0], [-10.064, 0.0, 0.0], [0.0, 0.0, 26.865]], "elements": ["C", "C", "C", "C", "C", "C", "C", "C", "C", "C", "C", "C", "C", "C", "C", "C", "C", "C", "C", "C", "C", "C", "C", "C", "C", "C", "C", "C", "C", "C", "C", "C", "C", "C", "C", "C", "C", "C", "C", "C", "C", "C", "C", "C", "C", "C", "C", "C", "C", "C", "C", "C", "C", "C", "C", "C", "C", "C", "C", "C", "C", "C", "C", "C", "C", "C", "C", "C", "C", "C", "C", "C", "C", "C", "C", "C", "C", "C", "C", "C", "C", "C", "C", "C", "C", "C", "C", "C", "C", "C", "C", "C", "C", "C", "C", "C", "C", "C", "C", "C", "C", "C", "C", "C", "C", "C", "C", "C", "C", "C", "C", "C", "C", "C", "C", "C", "C", "C", "C", "C", "C", "C", "C", "C", "C", "C", "C", "C", "Ir", "Ir", "Ir", "Ir", "Ir", "Ir", "Ir", "Ir", "Ir", "Ir", "Ir", "Ir", "Ir", "Ir", "Ir", "Ir", "Ir", "Ir", "Ir", "Ir", "Ir", "Ir", "Ir", "Ir", "Ir", "Ir", "Ir", "Ir", "Ir", "Ir", "Ir", "Ir", "Ir", "Ir", "Ir", "Ir", "Ir", "Ir", "Ir", "Ir", "Ir", "Ir", "Ir", "Ir", "Ir", "Ir", "Ir", "Ir", "Ir", "Ir", "Ir", "Ir"], "positions_angstrom": [[-1.944, 1.123, 5.502], [-0.686, 3.302, 5.502], [0.572, 5.48, 5.502], [1.83, 7.659, 5.502], [-6.976, 1.123, 5.502], [-5.718, 3.302, 5.502], [-4.46, 5.48, 5.502], [-3.202, 7.659, 5.502], [-9.395, 1.068, 6.195], [-8.137, 3.247, 6.195], [-6.88, 5.425, 6.195], [-5.622, 7.604, 6.195], [-4.364, 1.068, 6.195], [-3.106, 3.247, 6.195], [-1.848, 5.425, 6.195], [-0.59, 7.604, 6.195], [-3.169, 0.378, 5.5], [-1.911, 2.557, 5.5], [-0.653, 4.736, 5.5], [0.605, 6.915, 5.5], [-8.201, 0.378, 5.5], [-6.943, 2.557, 5.5], [-5.685, 4.736, 5.5], [-4.427, 6.915, 5.5], [-0.758, 0.439, 6.2], [0.5, 2.618, 6.2], [1.758, 4.796, 6.2], [3.016, 6.975, 6.2], [-5.79, 0.439, 6.2], [-4.532, 2.618, 6.2], [-3.274, 4.796, 6.2], [-2.016, 6.975, 6.2], [-3.836, 0.762, 7.734], [-2.578, 2.941, 7.734], [-1.32, 5.12, 7.734], [-0.063, 7.299, 7.734], [-8.868, 0.762, 7.734], [-7.61, 2.941, 7.734], [-6.352, 5.12, 7.734], [-5.094, 7.299, 7.734], [-1.221, 0.705, 7.754], [0.037, 2.884, 7.754], [1.295, 5.063, 7.754], [2.553, 7.242, 7.754], [-6.253, 0.705, 7.754], [-4.995, 2.884, 7.754], [-3.737, 5.063, 7.754], [-2.479, 7.242, 7.754], [-5.032, 0.0, 8.259], [-3.774, 2.179, 8.259], [-2.516, 4.358, 8.259], [-1.258, 6.537, 8.259], [0.0, 0.0, 8.259], [1.258, 2.179, 8.259], [2.516, 4.358, 8.259], [3.774, 6.537, 8.259], [-2.516, 0.0, 8.259], [-1.258, 2.179, 8.259], [-0.0, 4.358, 8.259], [1.258, 6.537, 8.259], [-7.548, 0.0, 8.259], [-6.29, 2.179, 8.259], [-5.032, 4.358, 8.259], [-3.774, 6.537, 8.259], [-5.037, -0.001, 9.906], [-3.777, 2.182, 9.912], [-2.521, 4.364, 9.916], [-1.263, 6.538, 9.912], [-0.006, 0.005, 9.913], [1.255, 2.181, 9.906], [2.517, 4.358, 9.905], [3.773, 6.538, 9.91], [-2.522, 0.005, 9.742], [-1.27, 2.188, 9.745], [-0.008, 4.362, 9.736], [1.254, 6.536, 9.737], [-7.559, 0.003, 9.742], [-6.295, 2.183, 9.739], [-5.036, 4.363, 9.748], [-3.784, 6.544, 9.747], [-2.471, 1.426, 10.322], [-1.213, 3.61, 10.319], [0.052, 5.779, 10.31], [1.31, 7.954, 10.307], [-7.494, 1.421, 10.306], [-6.236, 3.601, 10.32], [-4.985, 5.784, 10.328], [-3.734, 7.967, 10.328], [-0.05, 1.485, 10.34], [1.212, 3.66, 10.333], [2.474, 5.832, 10.34], [3.728, 8.017, 10.344], [-5.08, 1.478, 10.336], [-3.818, 3.661, 10.355], [-2.567, 5.844, 10.352], [-1.311, 8.014, 10.339], [-3.095, 1.778, 12.73], [-1.757, 4.014, 12.798], [-0.529, 6.182, 12.683], [0.701, 8.309, 12.635], [-8.154, 1.783, 12.593], [-6.836, 3.885, 12.785], [-5.616, 6.105, 12.821], [-4.399, 8.336, 12.803], [-0.544, 1.776, 11.851], [0.739, 3.935, 11.824], [2.005, 6.083, 11.828], [3.244, 8.28, 11.835], [-5.55, 1.749, 11.831], [-4.276, 3.939, 11.854], [-3.046, 6.13, 11.848], [-1.8, 8.301, 11.853], [-4.407, 1.094, 12.654], [-3.144, 3.32, 12.807], [-1.921, 5.542, 12.792], [-0.61, 7.646, 12.624], [-9.47, 1.135, 12.664], [-8.215, 3.238, 12.671], [-6.996, 5.411, 12.799], [-5.791, 7.647, 12.809], [-1.968, 1.136, 11.852], [-0.71, 3.343, 11.831], [0.559, 5.489, 11.814], [1.823, 7.655, 11.819], [-6.989, 1.126, 11.828], [-5.729, 3.302, 11.835], [-4.5, 5.501, 11.846], [-3.259, 7.685, 11.854], [-2.455, 6.238, 14.792], [-1.671, 9.103, 14.916], [-4.257, 8.324, 14.887], [-6.86, 7.768, 14.788], [0.11, 7.055, 14.574], [-1.045, 11.876, 14.763], [-3.659, 10.999, 14.572], [-6.321, 10.378, 14.933], [1.054, 9.779, 14.688], [-5.137, 5.74, 14.85], [-2.766, 13.947, 14.796], [4.359, 12.956, 14.793], [1.699, 12.363, 14.873], [-0.87, 5.929, 16.953], [-0.092, 8.618, 16.967], [-2.795, 7.922, 17.02], [-5.514, 7.278, 17.026], [-8.289, 6.649, 16.927], [0.615, 11.275, 16.981], [-2.068, 10.658, 16.994], [-4.728, 9.978, 16.99], [2.567, 9.266, 17.001], [1.434, 13.961, 17.023], [-1.311, 13.323, 17.009], [-3.992, 12.644, 16.924], [3.35, 11.96, 17.028], [0.651, 5.486, 19.152], [1.425, 8.168, 19.152], [-1.284, 7.498, 19.152], [-3.994, 6.827, 19.152], [-6.703, 6.157, 19.152], [2.2, 10.85, 19.152], [-0.51, 10.179, 19.152], [-3.22, 9.509, 19.152], [-5.929, 8.838, 19.152], [2.974, 13.531, 19.152], [0.264, 12.861, 19.152], [-2.445, 12.19, 19.152], [-5.155, 11.52, 19.152], [-2.445, 6.38, 21.365], [-1.671, 9.062, 21.365], [-4.381, 8.391, 21.365], [-7.09, 7.721, 21.365], [0.264, 7.051, 21.365], [-0.897, 11.744, 21.365], [-3.607, 11.073, 21.365], [-6.316, 10.403, 21.365], [1.038, 9.732, 21.365], [-5.155, 5.71, 21.365], [-2.832, 13.755, 21.365], [4.522, 13.084, 21.365], [1.812, 12.414, 21.365]]}, "structure_relaxed_by_DFT": {"cell_angstrom": [[5.032, 8.715, 0.0], [-10.064, 0.0, 0.0], [0.0, 0.0, 26.865]], "elements": ["C", "C", "C", "C", "C", "C", "C", "C", "C", "C", "C", "C", "C", "C", "C", "C", "C", "C", "C", "C", "C", "C", "C", "C", "C", "C", "C", "C", "C", "C", "C", "C", "C", "C", "C", "C", "C", "C", "C", "C", "C", "C", "C", "C", "C", "C", "C", "C", "C", "C", "C", "C", "C", "C", "C", "C", "C", "C", "C", "C", "C", "C", "C", "C", "C", "C", "C", "C", "C", "C", "C", "C", "C", "C", "C", "C", "C", "C", "C", "C", "C", "C", "C", "C", "C", "C", "C", "C", "C", "C", "C", "C", "C", "C", "C", "C", "C", "C", "C", "C", "C", "C", "C", "C", "C", "C", "C", "C", "C", "C", "C", "C", "C", "C", "C", "C", "C", "C", "C", "C", "C", "C", "C", "C", "C", "C", "C", "C", "Ir", "Ir", "Ir", "Ir", "Ir", "Ir", "Ir", "Ir", "Ir", "Ir", "Ir", "Ir", "Ir", "Ir", "Ir", "Ir", "Ir", "Ir", "Ir", "Ir", "Ir", "Ir", "Ir", "Ir", "Ir", "Ir", "Ir", "Ir", "Ir", "Ir", "Ir", "Ir", "Ir", "Ir", "Ir", "Ir", "Ir", "Ir", "Ir", "Ir", "Ir", "Ir", "Ir", "Ir", "Ir", "Ir", "Ir", "Ir", "Ir", "Ir", "Ir", "Ir"], "positions_angstrom": [[-1.944, 1.123, 5.502], [-0.686, 3.302, 5.502], [0.572, 5.48, 5.502], [1.83, 7.659, 5.502], [-6.976, 1.123, 5.502], [-5.718, 3.302, 5.502], [-4.46, 5.48, 5.502], [-3.202, 7.659, 5.502], [-9.395, 1.068, 6.195], [-8.137, 3.247, 6.195], [-6.88, 5.425, 6.195], [-5.622, 7.604, 6.195], [-4.364, 1.068, 6.195], [-3.106, 3.247, 6.195], [-1.848, 5.425, 6.195], [-0.59, 7.604, 6.195], [-3.169, 0.378, 5.5], [-1.911, 2.557, 5.5], [-0.653, 4.736, 5.5], [0.605, 6.915, 5.5], [-8.201, 0.378, 5.5], [-6.943, 2.557, 5.5], [-5.685, 4.736, 5.5], [-4.427, 6.915, 5.5], [-0.758, 0.439, 6.2], [0.5, 2.618, 6.2], [1.758, 4.796, 6.2], [3.016, 6.975, 6.2], [-5.79, 0.439, 6.2], [-4.532, 2.618, 6.2], [-3.274, 4.796, 6.2], [-2.016, 6.975, 6.2], [-3.836, 0.762, 7.734], [-2.578, 2.941, 7.734], [-1.32, 5.12, 7.734], [-0.063, 7.299, 7.734], [-8.868, 0.762, 7.734], [-7.61, 2.941, 7.734], [-6.352, 5.12, 7.734], [-5.094, 7.299, 7.734], [-1.221, 0.705, 7.754], [0.037, 2.884, 7.754], [1.295, 5.063, 7.754], [2.553, 7.242, 7.754], [-6.253, 0.705, 7.754], [-4.995, 2.884, 7.754], [-3.737, 5.063, 7.754], [-2.479, 7.242, 7.754], [-5.032, 0.0, 8.259], [-3.774, 2.179, 8.259], [-2.516, 4.358, 8.259], [-1.258, 6.537, 8.259], [0.0, 0.0, 8.259], [1.258, 2.179, 8.259], [2.516, 4.358, 8.259], [3.774, 6.537, 8.259], [-2.516, 0.0, 8.259], [-1.258, 2.179, 8.259], [0.0, 4.358, 8.259], [1.258, 6.537, 8.259], [-7.548, 0.0, 8.259], [-6.29, 2.179, 8.259], [-5.032, 4.358, 8.259], [-3.774, 6.537, 8.259], [-5.034, -0.002, 9.904], [-3.775, 2.182, 9.908], [-2.519, 4.363, 9.91], [-1.262, 6.536, 9.908], [-0.004, 0.004, 9.908], [1.255, 2.181, 9.904], [2.519, 4.356, 9.901], [3.774, 6.536, 9.905], [-2.521, 0.005, 9.738], [-1.27, 2.188, 9.742], [-0.009, 4.362, 9.733], [1.254, 6.536, 9.733], [-7.559, 0.003, 9.74], [-6.295, 2.182, 9.736], [-5.037, 4.363, 9.743], [-3.785, 6.544, 9.742], [-2.468, 1.426, 10.321], [-1.212, 3.61, 10.319], [0.053, 5.777, 10.31], [1.315, 7.952, 10.308], [-7.493, 1.421, 10.308], [-6.235, 3.6, 10.319], [-4.985, 5.783, 10.325], [-3.732, 7.966, 10.324], [-0.053, 1.485, 10.342], [1.211, 3.661, 10.335], [2.475, 5.83, 10.339], [3.729, 8.016, 10.342], [-5.08, 1.477, 10.336], [-3.818, 3.662, 10.352], [-2.569, 5.844, 10.349], [-1.311, 8.014, 10.341], [-3.094, 1.784, 12.714], [-1.759, 4.017, 12.789], [-0.525, 6.182, 12.674], [0.705, 8.308, 12.622], [-8.154, 1.78, 12.581], [-6.831, 3.877, 12.778], [-5.609, 6.097, 12.808], [-4.392, 8.331, 12.77], [-0.537, 1.772, 11.849], [0.743, 3.932, 11.825], [2.013, 6.076, 11.827], [3.252, 8.276, 11.833], [-5.542, 1.745, 11.83], [-4.271, 3.935, 11.85], [-3.043, 6.127, 11.844], [-1.794, 8.297, 11.853], [-4.396, 1.09, 12.645], [-3.146, 3.321, 12.789], [-1.922, 5.547, 12.781], [-0.593, 7.638, 12.61], [-9.458, 1.12, 12.657], [-8.215, 3.233, 12.668], [-6.991, 5.404, 12.789], [-5.779, 7.637, 12.793], [-1.963, 1.132, 11.848], [-0.708, 3.343, 11.829], [0.563, 5.487, 11.812], [1.831, 7.649, 11.815], [-6.98, 1.122, 11.833], [-5.723, 3.298, 11.833], [-4.496, 5.497, 11.844], [-3.255, 7.682, 11.846], [-2.461, 6.248, 14.774], [-1.688, 9.111, 14.873], [-4.277, 8.346, 14.851], [-6.873, 7.774, 14.769], [0.081, 7.057, 14.553], [-1.036, 11.857, 14.75], [-3.654, 11.01, 14.55], [-6.351, 10.396, 14.884], [1.025, 9.762, 14.681], [-5.155, 5.74, 14.833], [-2.754, 13.934, 14.772], [4.342, 12.966, 14.779], [1.716, 12.358, 14.844], [-0.866, 5.937, 16.929], [-0.097, 8.63, 16.933], [-2.791, 7.918, 16.97], [-5.524, 7.285, 16.995], [-8.271, 6.645, 16.893], [0.603, 11.283, 16.944], [-2.068, 10.633, 16.971], [-4.761, 9.995, 16.952], [2.579, 9.269, 16.967], [1.424, 13.97, 16.97], [-1.314, 13.318, 16.979], [-3.993, 12.654, 16.882], [3.354, 11.951, 16.996], [0.645, 5.487, 19.103], [1.419, 8.168, 19.103], [-1.29, 7.498, 19.103], [-4.0, 6.828, 19.103], [-6.709, 6.157, 19.103], [2.193, 10.85, 19.103], [-0.516, 10.18, 19.103], [-3.226, 9.509, 19.103], [-5.935, 8.839, 19.103], [2.968, 13.532, 19.103], [0.258, 12.861, 19.103], [-2.451, 12.191, 19.103], [-5.161, 11.52, 19.103], [-2.452, 6.381, 21.317], [-1.677, 9.062, 21.317], [-4.387, 8.392, 21.317], [-7.096, 7.721, 21.317], [0.258, 7.051, 21.317], [-0.903, 11.744, 21.317], [-3.613, 11.074, 21.317], [-6.322, 10.403, 21.317], [1.032, 9.733, 21.317], [-5.161, 5.71, 21.317], [-2.839, 13.755, 21.317], [4.516, 13.085, 21.317], [1.806, 12.414, 21.317]]}, "notes_on_the_results": {"warnings": ["The ceramic's top, from which the height is taken, is at its highest C, and 0.25 Å above the bare face's. Of the atoms in its outer 1 Å, 11 of 32 C have risen by 0.11 to 0.25 Å. The rest have kept their heights within 0.1 Å.", "The film lies on a thinner slab than the surface energy is for, and wasn't tried on a thicker one."]}, "run_times": ["search of a film's placings with PET-MAD (180 atoms): 155 s on 16 vCPUs (AMD EPYC).", "r²SCAN+rVV10 relaxation of a slab, 5 runs (52 to 180 atoms): 35 to 566 s each on 16 vCPUs (AMD EPYC).", "r²SCAN+rVV10 levels of a slab (180 atoms): 97 s on 16 vCPUs (AMD EPYC)."]}